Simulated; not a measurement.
{"formula": "ZrAgAl", "space_group": "Pnma", "property": "plasma frequency and Fermi velocity", "method": {"name": "r²SCAN", "program": "The DFT code and BoltzTraP2 26.3.1", "known_error": "In our tests on 28 metals, its plasma frequencies missed the measured ones by 13% in the median and were mostly too high, most of all in the magnets Fe and FeSn, at 1.7 and 2.6 times the measured."}, "notes": ["BoltzTraP2 interpolated the bands from 1078 irreducible k-points. The sums over the Fermi surface are at 300 K, without spin–orbit coupling. The plasma frequency is Drude's, unscreened. All electrons are taken to have one mean free path λ, which isn't calculated. Correlations that make electrons heavier are left out."], "caution": "The crystal's structure or ground state is in some doubt; see the notes after the results.", "values": {"plasma_frequency_eV": 1.93, "rms_fermi_velocity_1e5_m_per_s": 2.75, "resistivity_times_mean_free_path_1e-16_ohm_m2": 39.6, "lowest_plasma_frequency_eV": 1.83, "highest_plasma_frequency_eV": 2.09, "resistivity_times_mean_free_path_along_best_axis_1e-16_ohm_m2": 36.7, "resistivity_times_mean_free_path_along_worst_axis_1e-16_ohm_m2": 44.1}, "structure": {"cell": {"a": 6.874, "b": 4.047, "c": 8.008}, "sites": [["Zr", "4c", 0.0268, 0.25, 0.1752], ["Ag", "4c", 0.1447, 0.25, 0.5584], ["Al", "4c", 0.2618, 0.25, 0.8712]], "relaxed_in": "r²SCAN", "starting_structure": "a calculated one from the Alexandria database"}, "ground_state": {"method": "r²SCAN", "program": "dft", "energy_above_hull_meV_per_atom": 61, "magnetic_order": "none"}, "notes_on_the_results": {"notes": ["The plasma frequency is 2.09 eV along a, 1.87 along c and 1.83 along b, with a root mean square of 1.93. On their own k-mesh, these sums have 0.35 states per eV and atom at the Fermi level.", "The resistivity times λ is 36.7 × 10⁻¹⁶ Ω m² along a, 38.9 along c and 44.1 along b, with a harmonic mean of 39.6.", "The remaining notes are on the crystal's structure and ground state.", "Another structure of this formula, one built by analogy with a form of ZrCuAl, in space group Imma, lies 30 meV per atom below the crystal."]}, "run_times": {"this_property": ["r²SCAN single point with band energies, 7 runs (12 atoms, 192 k-points): from 12 s (bands at 69 k-points) to 35 s (bands at 1,078 k-points) on 16 vCPUs (Intel Xeon), summing to 2.4 min.", "BoltzTraP2, band interpolation and Boltzmann transport, 4 runs (12 atoms, 10 bands): from 2 s (69 irreducible k-points) to 7 s (1,078 irreducible k-points) on 4 vCPUs (AMD EPYC), summing to 16 s.", "Together these used 40 vCPU-minutes."]}}